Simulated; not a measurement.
{"formula": "PbSe", "space_group": "Fm-3m", "property": "second-order optical susceptibility", "method": {"name": "the symmetry of the structure as r²SCAN+rVV10 relaxed it, within 0.03 Å", "program": "dft", "known_error": "It is exact for that structure, but the relaxation can lose a weak distortion, and can't find one that the starting structure's symmetry forbids."}, "notes": ["The values leave out spin–orbit coupling.", "The remaining notes are on the crystal's structure and ground state.", "Without spin–orbit coupling, the gap in r²SCAN+rVV10 of a compound of Pb, Bi or Po can be far wider than the real one, as it is in PbTe and Bi₂Te₃.", "With spin–orbit coupling a gap in r²SCAN+rVV10 is usually too narrow, so it needn't be nearer the real one than the gap without."], "caution": "The crystal's structure or ground state is in some doubt; see the notes after the results.", "values": {"powder_d_pm_per_V": 0.0, "largest_d_with_pump_and_harmonic_polarised_alike_pm_per_V": 0.0}, "structure": {"cell": {"a": 6.14}, "sites": [["Pb", "4a", 0, 0, 0], ["Se", "4b", 0.5, 0.5, 0.5]], "relaxed_in": "r²SCAN+rVV10", "starting_structure": "a guess, made by putting other elements into a known structure and scaling its cell"}, "ground_state": {"method": "r²SCAN+rVV10", "program": "dft", "energy_above_hull_meV_per_atom": 0, "magnetic_order": "none"}, "notes_on_the_results": {"notes": ["It is zero, since the crystal has an inversion centre.", "The remaining notes are on the crystal's structure and ground state.", "The crystal's relaxation began in space group R3m with 2 atoms in the primitive cell, and ended within 0.03 Å of the higher symmetry of space group Fm-3m.", "The crystal's strongest bonds, judged by their lengths, formed layers before its relaxation, and now form a three-dimensional network.", "An estimate puts this formula's other structure higher. It rests on a stored DFT result in the DFT code's r²SCAN+rVV10."]}}